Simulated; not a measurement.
{"formula": "Cr2CoPt8", "space_group": "C2/m", "property": "relaxed structure and formation energy", "method": {"name": "r²SCAN", "program": "our DFT code", "known_error": "On magnetic metals in our tests, it missed measured formation enthalpies by 0.08 eV per atom and volumes by 2% on average. Its competing phases and elements may have used any of our builds. Put on one zero, their energies agreed within 0.13 meV per atom in nine of ten, but about one magnetic run in fifty ended in another state."}, "notes": ["A learned potential took the relaxation's first steps, and DFT finished it. No distortion of lower symmetry was looked for, except any that an order of spins or orbitals brings, so the crystal may be unstable against one.", "The values with spin–orbit coupling rest on a further run, with no atom moved and the spins started along c. All the others leave it out. In our tests on six compounds, our DFT code and VASP differed by 0.01 eV per atom on average in the coupling's effect on the formation energy.", "The hull is built from a list of measured and predicted phases of these elements, in the same method. Most of those were relaxed by a learned potential and then loosely by DFT, which in a few left the potential's cell as it was.", "In our tests the cohesive energies of 22 transition metals missed by 0.4 eV per atom on average, and a compound carries its elements' errors in proportion.", "The states at the Fermi level are averaged over about 0.1 eV.", "A label such as Pt1 counts that element's sites, in the structure's order.", "The formation energy is relative to antiferromagnetic bcc Cr, ferromagnetic fcc Co (lower in r²SCAN than its usual form) and fcc Pt.", "Our list of phases has no other structure of this formula, so none was compared.", "r²SCAN puts the magnetic metals Cr, Fe and Co too low in energy beside many of their compounds, so one that has been made can seem unstable, most of all where that element is among its competing phases. In our tests, the formation energies of CoSb, Co₂P, Zr₂Co, HfCo₂, FeGe, FeSi and Cr₃Si lay about 0.1 to 0.2 eV per atom above measured ones, but those of Pt's alloys with Cr or Fe (CrPt₃, FePt, FePt₃ and Fe₃Pt) lay about as far below.", "r²SCAN can give a metal moments that are too large, or that the real one lacks, and can choose the wrong order."], "values": {"formation_energy_eV_per_atom": -0.238, "energy_above_hull_meV_per_atom": 46, "cohesive_energy_eV_per_atom": 5.43, "band_gap_eV": 0.0, "states_at_fermi_level_per_eV_per_atom": 0.91, "unenhanced_sommerfeld_coefficient_mJ_per_K2_per_mol_of_atoms": 2.14, "density_g_per_cm3": 17.7, "volume_Å3_per_atom": 14.7, "magnetic_order": "antiferromagnetic", "kind_of_order_is_decided_in_this_method": true, "net_moment_μB_per_formula_unit": 0.0, "formation_energy_with_spin_orbit_eV_per_atom": -0.224, "band_gap_with_spin_orbit_eV": 0.0, "states_at_fermi_level_with_spin_orbit_per_eV_per_atom": 0.92, "dimensions_of_bonding": 3, "is_polar": false, "nearest_neighbours_Å": {"Cr–Pt": 2.67, "Co–Pt": 2.7}, "neighbours": {"Cr": "10 Pt at 2.67 to 2.79 Å and 2 Cr at 2.81 Å [cuboctahedron]", "Co": "12 Pt at 2.70 to 2.78 Å [cuboctahedron]", "Pt1": "3 Cr (2 at 2.69 and 1 at 2.70 Å), 8 Pt at 2.70 to 2.92 Å and 1 Co at 2.74 Å [cuboctahedron]", "Pt2": "3 Cr (1 at 2.67 and 2 at 2.79 Å), 1 Co at 2.70 Å and 8 Pt at 2.73 to 2.81 Å [cuboctahedron]", "Pt3": "3 Cr (1 at 2.70 and 2 at 2.72 Å), 7 Pt at 2.70 to 2.79 Å and 2 Co at 2.78 Å [cuboctahedron]", "Pt4": "1 Cr at 2.70 Å, 9 Pt at 2.73 to 2.81 Å and 2 Co at 2.77 Å [cuboctahedron]"}, "shortest_distances_of_other_pairs_Å": {"Cr–Co": 3.86, "Co–Co": 3.91}, "lowest_mixture_of_other_formulas": [{"formula": "CrPt3", "space_group": "Pm-3m", "share_of_atoms": 0.727, "formation_energy_eV_per_atom": -0.334, "structure_is_from": "the Materials Project"}, {"formula": "CoPt2", "space_group": "I4/mmm", "share_of_atoms": 0.273, "formation_energy_eV_per_atom": -0.152, "structure_is_from": "Alexandria"}], "energy_above_that_mixture_meV_per_atom": 46}, "structure": {"cell": {"a": 13.957, "b": 3.906, "c": 6.176, "beta": 106.14}, "sites": [["Cr", "4i", 0.2746, 0, 0.3606], ["Co", "2a", 0, 0, 0], ["Pt", "4i", 0.0964, 0, 0.451], ["Pt", "4i", 0.1807, 0, 0.9198], ["Pt", "4i", 0.3608, 0, 0.8095], ["Pt", "4i", 0.4532, 0, 0.272]], "relaxed_in": "r²SCAN", "before_relaxation": {"source": "a calculated one from the Alexandria database", "space_group": "C2/m", "cell": {"a": 13.989, "b": 3.918, "c": 6.202, "beta": 106.31}, "sites": [["Cr", "4i", 0.2765, 0, 0.3541], ["Co", "2a", 0, 0, 0], ["Pt", "4i", 0.0984, 0, 0.4533], ["Pt", "4i", 0.1799, 0, 0.9172], ["Pt", "4i", 0.3581, 0, 0.8031], ["Pt", "4i", 0.4543, 0, 0.2689]]}}, "run_times": {"relaxation_and_ground_state": ["The learned potential PET-OMat, first guess at the structure, which DFT may not use (11 atoms): 9 s on 4 vCPUs (AMD EPYC).", "Our DFT code, r²SCAN single point, 2 runs (11 atoms): 20 s (200 k-points, light settings) and 47 s (72 k-points, spin-polarised) on 4 vCPUs (Intel Xeon).", "Our DFT code, r²SCAN single point, 20 runs (spin-polarised): from 8 s (11 atoms, 200 k-points, light settings) to 4.6 min (11 atoms, 588 k-points) on 16 vCPUs, summing to 18 min.", "Our DFT code, r²SCAN relaxation, 4 runs (spin-polarised): from 45 s (22 atoms, 120 k-points, 5 steps) to 85 s (11 atoms, 240 k-points, 5 steps) on 16 vCPUs (Intel Xeon), summing to 4.2 min.", "Our DFT code, r²SCAN single point with band energies (22 atoms, 294 k-points, bands at 218 k-points, spin-polarised): 2.7 min on 16 vCPUs (Intel Xeon).", "Our DFT code, r²SCAN single point with density of states (22 atoms, 70 k-points, 560-point k-mesh for the density of states, spin-polarised): 62 s on 16 vCPUs (Intel Xeon).", "Our DFT code, r²SCAN+SOC single point with density of states (22 atoms, 70 k-points, 560-point k-mesh for the density of states): 3.5 min on 16 vCPUs (AMD EPYC).", "Together these used 8.0 vCPU-hours."]}}